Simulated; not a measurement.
{"formula": "TiV2Ir9", "space_group": "P4/mmm", "property": "optical response and colour of a metal", "method": {"name": "r²SCAN", "program": "dft", "known_error": "In our tests on 21 metals, its reflectance near 633 nm missed the measured one by 4 percentage points in the median, but by 19 to 28 in copper, TiN and AuAl₂, and in an earlier test by 38 in VN."}, "notes": ["The spectrum is that of independent particles, without local fields or spin–orbit coupling. The free electrons' damping isn't calculated, but taken as 0.1 eV. The transitions between bands are smeared by 0.1 eV, and their lifetimes, which would smooth peaks and dips, are left out.", "A reflectance is a flat surface's at normal incidence, and the colour is that of its mirror reflection in daylight. They and ε are means over polarisations. The film is free-standing and has that mean ε, and the sunlight is AM1.5G. The sphere is far smaller than the wavelength, and a value for a range is a mean over photon energy.", "The lowest plasmon is taken as the first energy at which ε₁ rises through zero with an ε₂ under 2, or under 5 if that zero is sharp."], "structure": {"cell": {"a": 3.822, "c": 11.477}, "sites": [["Ti", "1a", 0, 0, 0], ["V", "2g", 0, 0, 0.3322], ["Ir", "1c", 0.5, 0.5, 0], ["Ir", "2e", 0, 0.5, 0.5], ["Ir", "2h", 0.5, 0.5, 0.3348], ["Ir", "4i", 0, 0.5, 0.1712]], "relaxed_in": "r²SCAN", "starting_structure": "a calculated one from the Alexandria database"}, "values": {"unscreened_plasma_energy_of_free_electrons_eV": 5.13, "least_unscreened_plasma_energy_over_polarisations_eV": 4.8, "polarisation_of_plasmon_and_onset": "none, as they are those of the mean ε", "lowest_plasmon_eV": null, "interband_onset_eV": null, "reflectance_percent": {"450 nm": 69, "550 nm": 66, "633 nm": 66, "650 nm": 66}, "permittivity_at_633_nm": {"ε1": 3.5, "ε2": 49}, "interband_ε2": {"0.5 eV": 44, "0.75 eV": 46, "1 eV": 44, "1.25 eV": 60, "1.5 eV": 53, "2 eV": 48, "3 eV": 34, "5 eV": 9.6}, "colour_CIELAB": {"L*": 85, "a*": 1, "b*": -3, "C*": 3}, "sunlight_absorbed_by_an_opaque_piece_percent": 33, "daylight_through_a_10_nm_film_percent": 8, "width_of_hyperbolic_range_eV": 0.0, "absorption_of_a_small_sphere_in_water_um2_per_um3": {"400 to 700 nm": 6.0, "700 to 1350 nm": 2.4}, "mean_interband_ε2_from_800_to_2500_nm": 50}, "ground_state": {"method": "r²SCAN", "program": "dft", "energy_above_hull_meV_per_atom": 3, "magnetic_order": "none"}, "notes_on_the_results": {"notes": ["The free electrons' plasma energy is 5.13 eV (5.3 across c and 4.8 along c). The mean ε₁ first rises through zero at 0.71 eV, but with an ε₂ of 52 that is too damped to count as a plasmon. The mean ε has no plasmon up to 24 eV.", "Up to 8 eV, the mean ε₂ of the transitions between bands has a local peak of 61 at 1.2 eV. It is already over 1 at 0.3 eV, the lowest energy that is looked at, so no onset is given.", "The absorption of a small sphere of it in water has no strong, clear peak between 0.5 and 5 eV, but rises to 41 μm² per μm³ by 5 eV. The sphere's plasmon needs ε₁ near −3.5 and a small ε₂.", "From 2.20 eV to 2.40 eV, ε₁ is negative for one polarisation and positive for another, and that is the widest of several such stretches. But to count as hyperbolic it has to be larger in size than ε₂ in both, and no such range is 0.05 eV wide. Within that stretch it comes nearest at 2.24 eV, where ε is 1.4 + 44i across c and −1.5 + 48i along c."]}, "run_times": {"this_property": ["r²SCAN single point with independent-particle optics (12 atoms, 384 k-points, 192-point k-mesh for the optics, 211 bands, k·p interpolation between the k-points): 2.8 min on 4 vCPUs (AMD EPYC)."]}}